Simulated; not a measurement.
{"formula": "Na2CdAcF8", "space_group": "Pmmm", "property": "relaxed structure and formation energy", "method": {"name": "r²SCAN", "program": "dft", "known_error": "On oxides and halides in our tests, it missed measured formation enthalpies by 0.07 eV per atom and volumes by 1% on average."}, "notes": ["A learned potential took the relaxation's first steps, and DFT finished it. No distortion of lower symmetry was looked for, except any that an order of spins or orbitals brings, so the crystal may be unstable against one.", "The values with spin–orbit coupling rest on a further run, with no atom moved and the spins started along c. All the others leave it out.", "The hull is built from a list of measured and predicted phases of these elements, in the same method. Most of those were relaxed by a learned potential and then loosely by DFT, which in a few left the potential's cell as it was.", "The states at the Fermi level are averaged over about 0.1 eV.", "A label such as F1 counts that element's sites, in the structure's order.", "The formation energy is relative to bcc Na, hcp Cd, fcc Ac and F₂ molecules.", "Our list of phases has no other structure of this formula, so none was compared.", "Actinium has no stable isotope, so this crystal is radioactive.", "r²SCAN can give a metal moments that are too large, or that the real one lacks, and can choose the wrong order."], "caution": "Some of these results are doubtful; see the notes after them.", "structure": {"cell": {"a": 4.149, "b": 5.402, "c": 7.789}, "sites": [["Na", "2q", 0, 0, 0.2373], ["Cd", "1f", 0.5, 0.5, 0], ["Ac", "1h", 0.5, 0.5, 0.5], ["F", "2m", 0, 0.2826, 0], ["F", "2n", 0, 0.2461, 0.5], ["F", "4v", 0.5, 0.2496, 0.2305]], "relaxed_in": "r²SCAN", "before_relaxation": {"source": "a calculated one from the Alexandria database", "space_group": "Pmmm", "cell": {"a": 4.125, "b": 5.554, "c": 7.955}, "sites": [["Na", "2q", 0, 0, 0.2351], ["Cd", "1f", 0.5, 0.5, 0], ["Ac", "1h", 0.5, 0.5, 0.5], ["F", "2m", 0, 0.2737, 0], ["F", "2n", 0, 0.2487, 0.5], ["F", "4v", 0.5, 0.2547, 0.2344]]}}, "values": {"formation_energy_eV_per_atom": -3.053, "energy_above_hull_meV_per_atom": 85, "cohesive_energy_eV_per_atom": 4.2, "band_gap_eV": 0.0, "states_at_fermi_level_per_eV_per_atom": 0.23, "unenhanced_sommerfeld_coefficient_mJ_per_K2_per_mol_of_atoms": 0.55, "density_g_per_cm3": 5.11, "volume_Å3_per_atom": 14.55, "magnetic_order": "ferromagnetic", "kind_of_order_is_decided_in_this_method": true, "net_moment_μB_per_formula_unit": 1.0, "formation_energy_with_spin_orbit_eV_per_atom": -3.051, "band_gap_with_spin_orbit_eV": 0.0, "states_at_fermi_level_with_spin_orbit_per_eV_per_atom": 0.25, "dimensions_of_bonding": 3, "is_polar": false, "nearest_neighbours_Å": {"Cd–F": 2.25, "F–F": 2.35, "Na–F": 2.4, "Ac–F": 2.49}, "neighbours": {"Na": "8 F (2 at 2.40, 2 at 2.44 and 4 at 2.47 Å) [NaF₈ cube]", "Cd": "8 F (4 at 2.25 and 4 at 2.38 Å) [CdF₈ cube]", "Ac": "8 F (4 at 2.49 and 4 at 2.50 Å) [AcF₈ cube]", "F1": "1 F at 2.35 Å, 2 Cd at 2.38 Å and 2 Na at 2.40 Å", "F2": "2 Na at 2.44 Å and 2 Ac at 2.49 Å", "F3": "1 Cd at 2.25 Å, 2 Na at 2.47 Å and 1 Ac at 2.50 Å"}, "shortest_distances_of_other_pairs_Å": {"Na–Na": 3.7, "Na–Cd": 3.87, "Cd–Ac": 3.89, "Na–Ac": 3.97}, "lowest_mixture_of_other_formulas": [{"formula": "AcF3", "space_group": "P6_3cm", "share_of_atoms": 0.333, "formation_energy_eV_per_atom": -4.577, "structure_is_by_analogy": true}, {"formula": "NaF", "space_group": "Fm-3m", "share_of_atoms": 0.333, "formation_energy_eV_per_atom": -2.951, "structure_is_from": "the Materials Project"}, {"formula": "CdF2", "space_group": "Fm-3m", "share_of_atoms": 0.25, "formation_energy_eV_per_atom": -2.495, "structure_is_from": "the Materials Project"}, {"formula": "F2", "space_group": "C2/c", "share_of_atoms": 0.083, "formation_energy_eV_per_atom": -0.048, "structure_is_from": "the Materials Project"}], "energy_above_that_mixture_meV_per_atom": 85}, "notes_on_the_results": {"notes": ["Through its 8 F, Na shares edges with 4 Na, 4 Cd and 4 Ac. Through its 8 F, Cd shares edges with 8 Na, 2 Cd and 2 Ac. Through its 8 F, Ac shares edges with 8 Na, 2 Cd and 2 Ac.", "Its Fermi level lies about 0.4 eV below a gap of about 5.5 eV, with 1 hole between them for every 12 atoms. The crystal's carriers and moments are those of holes in its anions' p bands. A functional without exact exchange spreads such holes too far, and so can a hybrid on the same symmetric structure. A real crystal would probably trap them, on single anions or in bonds between two, and not be a magnetic metal."]}, "run_times": {"relaxation_and_ground_state": ["The learned potential PET-MAD, first guess at the structure, which DFT may not use (12 atoms): 14 s on 4 vCPUs (AMD EPYC).", "r²SCAN single point, 9 runs (12 atoms): from 12 s (108 k-points, light settings) to 1.9 min (108 k-points, spin-polarised, light settings) on 4 vCPUs (Intel Xeon), summing to 7.8 min.", "r²SCAN single point, 17 runs (spin-polarised): from 9 s (24 atoms, 63 k-points, light settings) to 69 s (24 atoms, 240 k-points) on 16 vCPUs, summing to 8.2 min.", "r²SCAN relaxation (12 atoms, 210 k-points, spin-polarised, 9 steps): 2.7 min on 16 vCPUs (Intel Xeon).", "r²SCAN single point with band energies, 2 runs (12 atoms, 480 k-points, spin-polarised): 46 s (bands at 8 k-points) and 91 s (bands at 240 k-points) on 16 vCPUs (Intel Xeon).", "r²SCAN single point with density of states (12 atoms, 108 k-points, 864-point k-mesh for the density of states, spin-polarised): 22 s on 16 vCPUs (Intel Xeon).", "r²SCAN+SOC single point with density of states (12 atoms, 108 k-points, 864-point k-mesh for the density of states): 5.4 min on 16 vCPUs (Intel Xeon).", "Together these used 5.6 vCPU-hours."]}}